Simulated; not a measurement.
{"formula": "Ti2Ru3Sn", "space_group": "P4/mmm", "property": "relaxed structure and formation energy", "method": {"name": "r²SCAN", "program": "dft", "known_error": "On alloys and other crystals with few anions or none in our tests, it missed measured formation enthalpies by 0.05 eV per atom and volumes by 1.5% on average. Its competing phases and elements may have used any of our builds. Put on one zero, their energies agreed within 0.13 meV per atom in nine of ten, but about one magnetic run in fifty ended in another state."}, "notes": ["A learned potential took the relaxation's first steps, and DFT finished it. No distortion of lower symmetry was looked for, except any that an order of spins or orbitals brings, so the crystal may be unstable against one.", "The values with spin–orbit coupling rest on a further run, with no atom moved. All the others leave it out.", "The hull is built from a list of measured and predicted phases of these elements, in the same method. Most of those were relaxed by a learned potential and then loosely by DFT, which in a few left the potential's cell as it was.", "In our tests the cohesive energies of 22 transition metals missed by 0.4 eV per atom on average, and a compound carries its elements' errors in proportion.", "The states at the Fermi level are averaged over about 0.1 eV.", "A label such as Ru1 counts that element's sites, in the structure's order.", "The formation energy is relative to ω-Ti (lower in r²SCAN than its usual form), hcp Ru and grey Sn.", "Our list of phases has no other structure of this formula, so none was compared.", "r²SCAN puts grey tin, the reference for Sn, about 0.1 eV per atom too far below white tin, the metal (against the real difference in Mehl et al., arXiv:2010.07168). So a metal's formation energy can be about 0.1 eV too high for each Sn atom, as our fit to measured intermetallics also finds, with a wide scatter. That changes its energy above the hull only where elemental Sn is a competing phase."], "values": {"formation_energy_eV_per_atom": -0.62, "energy_above_hull_meV_per_atom": 91, "cohesive_energy_eV_per_atom": 5.87, "band_gap_eV": 0.0, "states_at_fermi_level_per_eV_per_atom": 0.21, "unenhanced_sommerfeld_coefficient_mJ_per_K2_per_mol_of_atoms": 0.5, "density_g_per_cm3": 9.52, "volume_Å3_per_atom": 15.05, "magnetic_order": "none", "formation_energy_with_spin_orbit_eV_per_atom": -0.618, "band_gap_with_spin_orbit_eV": 0.0, "states_at_fermi_level_with_spin_orbit_per_eV_per_atom": 0.21, "dimensions_of_bonding": 3, "is_polar": false, "nearest_neighbours_Å": {"Ti–Ru": 2.65, "Ru–Sn": 2.75}, "neighbours": {"Ti": "8 Ru (4 at 2.65 and 4 at 2.68 Å), 5 Ti (1 at 3.05 and 4 at 3.12 Å) and 1 Sn at 3.12 Å", "Ru1": "8 Ti at 2.68 Å and 6 Ru (2 at 3.00 and 4 at 3.12 Å)", "Ru2": "4 Ti at 2.65 Å, 4 Sn at 2.75 Å and 5 Ru (1 at 3.00 and 4 at 3.12 Å)", "Sn": "8 Ru at 2.75 Å, 4 Sn at 3.12 Å and 2 Ti at 3.12 Å"}, "lowest_mixture_of_other_formulas": [{"formula": "Ru2TiSn", "space_group": "Fm-3m", "share_of_atoms": 0.667, "formation_energy_eV_per_atom": -0.648, "structure_is_from": "the Materials Project"}, {"formula": "TiRu", "space_group": "Pm-3m", "share_of_atoms": 0.333, "formation_energy_eV_per_atom": -0.839, "structure_is_from": "the Materials Project"}], "energy_above_that_mixture_meV_per_atom": 91}, "structure": {"cell": {"a": 3.117, "c": 9.293}, "sites": [["Ti", "2g", 0, 0, 0.1639], ["Ru", "1c", 0.5, 0.5, 0], ["Ru", "2h", 0.5, 0.5, 0.3227], ["Sn", "1b", 0, 0, 0.5]], "relaxed_in": "r²SCAN", "before_relaxation": {"source": "a calculated one from the Alexandria database", "space_group": "P4/mmm", "cell": {"a": 3.132, "c": 9.369}, "sites": [["Ti", "2g", 0, 0, 0.1627], ["Ru", "1c", 0.5, 0.5, 0], ["Ru", "2h", 0.5, 0.5, 0.3221], ["Sn", "1b", 0, 0, 0.5]]}}, "notes_on_the_results": {"notes": ["No lower state came from starting with parallel spins.", "It has no gap, as the valence and conduction bands overlap, by at least 0.54 eV.", "With spin–orbit coupling it has no gap, as the valence and conduction bands overlap by at least 0.52 eV. Without it there is none, as they overlap by at least 0.54 eV. The two overlaps come from different k-points, so a change in them needn't all be the coupling's."]}, "run_times": {"relaxation_and_ground_state": ["The learned potential PET-MAD, first guess at the structure, which DFT may not use (6 atoms): 10 s on 4 vCPUs (Intel Xeon).", "r²SCAN single point, 5 runs (6 atoms): from 9 s (100 k-points, spin-polarised) to 23 s (384 k-points, spin-polarised, light settings) on 4 vCPUs (Intel Xeon), summing to 65 s.", "r²SCAN relaxation (6 atoms, 392 k-points, 6 steps): 28 s on 4 vCPUs (Intel Xeon).", "r²SCAN single point with band energies, 3 runs (6 atoms, 486 k-points): from 7 s (bands at 23 k-points) to 27 s (bands at 234 k-points) on 4 vCPUs (Intel Xeon), summing to 41 s.", "r²SCAN single point with band energies (6 atoms, 486 k-points, bands at 722 k-points): 13 s on 16 vCPUs (Intel Xeon).", "r²SCAN single point with density of states (6 atoms, 200 k-points, 1,600-point k-mesh for the density of states): 9 s on 4 vCPUs (Intel Xeon).", "r²SCAN+SOC single point with density of states (6 atoms, 200 k-points, 1,600-point k-mesh for the density of states): 24 s on 16 vCPUs (Intel Xeon).", "r²SCAN+SOC single point with band energies (6 atoms, 200 k-points, bands at 13 k-points): 23 s on 4 vCPUs (Intel Xeon).", "Together these used 22 vCPU-minutes."]}}